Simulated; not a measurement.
{"formula": "Pr2CuO4", "space_group": "I4/mmm", "property": "orbital make-up of the electronic states", "method": {"name": "r²SCAN+U (U = 3 eV on Cu), with Löwdin's projections of the states", "program": "our DFT code", "known_error": "In our tests on eleven compounds of Cr to Ni, VASP's U, which acts on other orbitals than our DFT code's, gave the d states 1 to 9 points more of the valence edge, in one made the lowest empty state another band's, and moved the d states' centre up by up to 0.4 eV and the anion's p down by up to 0.6 in the five where those were compared, while another choice of orbitals often changes a share by 10 to 60% of itself."}, "notes": ["Our DFT code projects the states on free atoms' orbitals, made orthogonal by Löwdin's method, and our own script averages over energy, so counts and shares are approximate.", "A shell's centre is the mean energy of the middle 80% of its filled states, over all its element's atoms, and its marks are the means around their 10% and 90% points. Its count includes its share of the bonds, so a formally empty shell has one too.", "What a shell has below the lowest energy that is counted, as in the 2s bands of N, O and F, is left out, so its count can be short.", "Energies are from the valence-band top, and states are counted down to −12 eV. A shell may have gaps between its marks, so its centre is a mean and needn't be a level. Weight in a distant band can pull a mark far out, and the centre too.", "The U lowers the filled states of the shell that it acts on and raises the empty ones, so these figures depend on its size.", "The shares of the highest filled and the lowest empty state are means over any states that are degenerate with them. Those within 0.3 eV can differ, since a flatter band nearby can outweigh that state.", "The rest of the states lies in shells that aren't named, such as most elements' outer s, or in no orbital, as between the atoms. Most metals' empty p shells aren't projected on, so their neighbours' counts and shares take in part of that weight.", "The d shell of Pr is wide enough to take in part of the neighbours' states, so its weight in the filled states can be too high.", "The remaining notes are on the crystal's structure and ground state.", "Pr is calculated as trivalent, with its 4f electrons held in the core, so their moment and levels are left out. Its PAW file is pslibrary's, regenerated with an added f projector that was set by agreement with VASP.", "Pr's filled 4f level can really lie above the anions' bands, and narrow the gap greatly.", "In our tests on ten oxides and oxychlorides of divalent Cu, the gap in r²SCAN with a U missed measured ones by 0.4 eV on average, and was from 1.0 too narrow to 0.4 too wide.", "r²SCAN+U can choose the wrong magnetic order, or give one to a crystal that really has none."], "caution": "The crystal's structure or ground state is in some doubt; see the notes after the results.", "structure": {"cell": {"a": 3.984, "c": 12.405}, "sites": [["Pr", "4e", 0, 0, 0.3514], ["Cu", "2a", 0, 0, 0], ["O", "4c", 0, 0.5, 0], ["O", "4d", 0, 0.5, 0.25]], "relaxed_in": "r²SCAN+U (U = 3 eV on Cu)", "starting_structure": "a measured one from the Crystallography Open Database"}, "values": {"filled_shells": {"Pr 5d": {"electrons_per_atom": 1.3, "centre_eV": -2.15, "lower_mark_eV": -3.8, "upper_mark_eV": -0.9}, "Cu 3d": {"electrons_per_atom": 9.3, "centre_eV": -3.87, "lower_mark_eV": -5.3, "upper_mark_eV": -1.8}, "O 2p": {"electrons_per_atom": 4.9, "centre_eV": -1.68, "lower_mark_eV": -4.1, "upper_mark_eV": -0.4}}, "shares_within_0.3_eV_of_the_valence_band_top_percent": {"O 2p": 92, "Pr 5d": 3, "Cu 3d": 2, "the rest": 3}, "shares_within_0.3_eV_of_the_conduction_band_bottom_percent": {"Cu 3d": 66, "O 2p": 17, "Pr 5d": 1, "the rest": 16}, "shares_of_the_highest_filled_state_percent": {"O 2p": 90, "Cu 3d": 6, "the rest": 3}, "shares_of_the_lowest_empty_state_percent": {"Cu 3d": 69, "O 2p": 12, "Pr 5d": 1, "the rest": 18}}, "ground_state": {"method": "r²SCAN+U", "program": "our DFT code", "energy_above_hull_meV_per_atom": 0, "magnetic_order_without_4f_moments": "antiferromagnetic"}, "notes_on_the_results": {"notes": ["The remaining notes are on the crystal's structure and ground state.", "Learned potentials relaxed some other structures of this formula and put them higher, and DFT didn't calculate them, so one may still be lower.", "The electrons with a U may settle in several states, and this is the lowest that a search found in this cell."]}, "run_times": {"this_property": ["Our DFT code, r²SCAN+U single point with density of states (14 atoms, 180 k-points, 1,210-point k-mesh for the density of states, spin-polarised): 55 s on 16 vCPUs (AMD EPYC)."]}}